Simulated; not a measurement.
{"material": "amorphous La₀.₈Y₀.₂O₁.₅ on 4H-SiC", "family": "amorphous insulators on GaN and silicon carbide", "design": {"channel": "4H-SiC", "host": "La", "guest": "Y", "share": 0.2, "nitrogen": 0}, "what": "one cell of amorphous La₀.₈Y₀.₂O₁.₅", "formula": "La29Y7O54", "method": "Quenched from the melt with the learned potential PET-MAD, which also gave the vibrations, and relaxed with its cell in r²SCAN (our DFT code). The gap with vibrations is from one snapshot, so its difference from the gap at rest is noisy. A gap is at Γ. It passes over one filled level for every 20 anions, and up to as many empty ones that are spread over fewer than ten atoms. The optical permittivity is from r²SCAN in VASP.", "check_against_measurements": {"summary": "Barriers for holes were compared with 18 photoemission values from three groups, mostly of simple oxides on GaN. A change of insulator within one group's values was 0.63 eV off, against 1.03 eV for predicting no change, but among the metal oxides alone it was hardly better than predicting no change. Barriers for electrons failed the same check (1.6 eV off, no better than no change), and oxynitrides, the interface's own dipole and the other properties are unchecked.", "properties": {"barrier for holes": {"bar": "missed, with an error in a change of 0.63 eV, where 0.5 was allowed and predicting no change gives 1.03", "least_change_taken_as_resolved": "0.65 eV"}}, "failed": {"barrier for electrons": "an error in a change of 1.63 eV, against a bar of 0.50 and 1.60 for predicting no change"}}, "known_limit": "Against 12 measured cases on GaN and SiC, ten of this method's conduction edges were within about 0.8 eV, as often high as low. MgO's was about 3 eV too low, and that of an oxide of Al and Ti 1.5 eV too high. So a change in the barrier for electrons between insulators was no better than predicting none.", "caveats": ["By our own rule, a cell is partly crystallised if its cations' strongest Bragg peak is over half a perfect crystal's. Glassy ones have 0.15 to 0.4 of it, and some lie between.", "The hybrid's gaps of these glasses can miss those of real films by about 2 eV either way. Silica's is 9.9 eV against a measured 8.9 (Afanas'ev and Stesmans, 2000), and MgO's barriers on GaN are 2.3 eV for holes and 0.1 for electrons, against a measured 1.2 and 2.8 (Supardan and colleagues, 2019)."], "quench_ps": 13.8, "partly_crystallised": true, "density_g_cm3": 6.034, "optical_permittivity_zz": 4.222, "gap_ev": {"r2scan": 3.674, "hse06": 4.633, "dielectric_dependent_pbe0": 5.256, "dielectric_dependent_pbe0_with_vibrations": 4.887}, "cations": {"La": {"anions_around": 6.207, "median_bond_angstrom": 2.46}, "Y": {"anions_around": 5.857, "median_bond_angstrom": 2.282}}, "largest_force_left_ev_angstrom": 0.035, "structure_from_learned_potential": {"lattice_angstrom": [[11.491, 0.0, 0.0], [0.0, 11.491, 0.0], [0.0, 0.0, 11.491]], "sites_fractional": [["O", 0.9086, 0.2565, 0.1997], ["La", 0.4606, 0.8218, 0.7878], ["O", 0.0124, 0.5137, 0.9969], ["O", 0.7759, 0.8564, 0.6276], ["La", 0.6438, 0.6001, 0.9631], ["Y", 0.6544, 0.9994, 0.642], ["O", 0.3955, 0.5371, 0.9709], ["O", 0.4436, 0.1151, 0.336], ["La", 0.1321, 0.0001, 0.4414], ["Y", 0.9053, 0.7896, 0.7493], ["La", 0.7904, 0.3124, 0.0314], ["La", 0.705, 0.2938, 0.7331], ["O", 0.5358, 0.8373, 0.5942], ["O", 0.7243, 0.7655, 0.1146], ["La", 0.9845, 0.0674, 0.1767], ["La", 0.901, 0.6823, 0.0764], ["O", 0.6555, 0.967, 0.4117], ["La", 0.958, 0.1012, 0.7933], ["O", 0.5462, 0.6218, 0.7558], ["O", 0.1457, 0.204, 0.7497], ["O", 0.0311, 0.8962, 0.299], ["O", 0.2712, 0.7597, 0.8292], ["La", 0.6354, 0.7636, 0.29], ["O", 0.5472, 0.5876, 0.1686], ["O", 0.2737, 0.8838, 0.1032], ["La", 0.4668, 0.2633, 0.4975], ["La", 0.6689, 0.4617, 0.2928], ["O", 0.5451, 0.0375, 0.0936], ["O", 0.2832, 0.9051, 0.5492], ["Y", 0.1699, 0.7674, 0.6509], ["O", 0.3596, 0.4288, 0.5745], ["La", 0.3535, 0.5735, 0.4172], ["La", 0.6653, 0.674, 0.5893], ["O", 0.7352, 0.4369, 0.8671], ["La", 0.1549, 0.3639, 0.612], ["O", 0.9455, 0.3706, 0.6312], ["O", 0.207, 0.4363, 0.8087], ["La", 0.4967, 0.1406, 0.9198], ["O", 0.0818, 0.0794, 0.9873], ["O", 0.6087, 0.3132, 0.1488], ["O", 0.9598, 0.0974, 0.4123], ["O", 0.1922, 0.0792, 0.2641], ["Y", 0.1778, 0.9169, 0.9325], ["La", 0.4149, 0.402, 0.1235], ["O", 0.0555, 0.6652, 0.7741], ["O", 0.5614, 0.6074, 0.4213], ["O", 0.6993, 0.1865, 0.8971], ["O", 0.0127, 0.8211, 0.5514], ["O", 0.8538, 0.4607, 0.3754], ["La", 0.1811, 0.6025, 0.9307], ["O", 0.3983, 0.3913, 0.3291], ["La", 0.9254, 0.4983, 0.8001], ["La", 0.4123, 0.7298, 0.1059], ["O", 0.187, 0.3713, 0.1373], ["O", 0.817, 0.6785, 0.8864], ["O", 0.0851, 0.3744, 0.4032], ["O", 0.1108, 0.9476, 0.747], ["O", 0.4476, 0.8561, 0.281], ["O", 0.8736, 0.937, 0.8717], ["La", 0.2287, 0.2696, 0.3131], ["La", 0.8574, 0.9108, 0.4439], ["O", 0.7922, 0.7237, 0.4066], ["O", 0.3556, 0.2076, 0.0604], ["La", 0.6442, 0.1252, 0.2593], ["La", 0.4126, 0.4706, 0.7679], ["La", 0.9668, 0.6097, 0.4687], ["La", 0.7051, 0.9313, 0.9909], ["O", 0.0116, 0.639, 0.2568], ["La", 0.1474, 0.277, 0.9509], ["O", 0.5035, 0.2916, 0.7538], ["O", 0.8517, 0.6163, 0.6419], ["O", 0.7954, 0.1359, 0.6433], ["La", 0.2799, 0.0715, 0.6879], ["O", 0.2819, 0.6382, 0.2322], ["O", 0.4816, 0.0846, 0.5922], ["Y", 0.3652, 0.0365, 0.1728], ["O", 0.5462, 0.7797, 0.9604], ["O", 0.6625, 0.2822, 0.4224], ["O", 0.7914, 0.0191, 0.1645], ["O", 0.9483, 0.2831, 0.8953], ["La", 0.8806, 0.2775, 0.4605], ["O", 0.2454, 0.1926, 0.5119], ["La", 0.0005, 0.4419, 0.2097], ["O", 0.793, 0.5027, 0.1236], ["O", 0.1817, 0.6177, 0.5285], ["Y", 0.4566, 0.9465, 0.4538], ["O", 0.5911, 0.9784, 0.8173], ["O", 0.0841, 0.7675, 0.0317], ["Y", 0.1435, 0.7696, 0.2134], ["O", 0.3429, 0.0071, 0.8668]]}, "structure_after_r2scan": {"lattice_angstrom": [[11.796, -0.036, 0.158], [-0.036, 11.496, 0.218], [0.158, 0.218, 11.197]], "sites_fractional": [["O", 0.9285, 0.2574, 0.2225], ["La", 0.4657, 0.8156, 0.798], ["O", 0.0098, 0.5254, 0.0011], ["O", 0.777, 0.8605, 0.6306], ["La", 0.6473, 0.59, 0.9663], ["Y", 0.6522, 0.0004, 0.6225], ["O", 0.402, 0.5485, 0.9691], ["O", 0.4208, 0.0808, 0.3201], ["La", 0.1486, 0.0156, 0.4151], ["Y", 0.9092, 0.7896, 0.7477], ["La", 0.7807, 0.2902, 0.0364], ["La", 0.7161, 0.2998, 0.7194], ["O", 0.535, 0.8304, 0.6005], ["O", 0.7578, 0.8167, 0.1424], ["La", 0.979, 0.0733, 0.1637], ["La", 0.9034, 0.7034, 0.073], ["O", 0.6512, 0.9574, 0.4035], ["La", 0.9637, 0.1035, 0.7981], ["O", 0.5518, 0.6163, 0.7644], ["O", 0.1463, 0.2022, 0.7518], ["O", 0.0382, 0.906, 0.2877], ["O", 0.2729, 0.7569, 0.8246], ["La", 0.6455, 0.7522, 0.2985], ["O", 0.5527, 0.5907, 0.1739], ["O", 0.2752, 0.8877, 0.1199], ["La", 0.4548, 0.2654, 0.504], ["La", 0.665, 0.451, 0.3009], ["O", 0.5268, 0.0375, 0.0825], ["O", 0.2756, 0.9054, 0.5391], ["Y", 0.1683, 0.7632, 0.6462], ["O", 0.3509, 0.4323, 0.5792], ["La", 0.3661, 0.5852, 0.412], ["La", 0.6721, 0.6726, 0.5984], ["O", 0.7392, 0.4278, 0.8708], ["La", 0.1538, 0.3672, 0.6199], ["O", 0.9411, 0.3602, 0.6457], ["O", 0.2122, 0.4341, 0.8167], ["La", 0.4973, 0.1395, 0.8912], ["O", 0.0912, 0.0683, 0.9863], ["O", 0.6005, 0.3143, 0.1468], ["O", 0.9747, 0.0892, 0.4319], ["O", 0.1786, 0.1216, 0.2339], ["Y", 0.1789, 0.908, 0.9327], ["La", 0.4144, 0.4094, 0.1197], ["O", 0.0553, 0.6628, 0.7772], ["O", 0.5737, 0.5808, 0.4416], ["O", 0.6985, 0.1806, 0.8858], ["O", 0.0075, 0.8091, 0.5553], ["O", 0.8437, 0.4536, 0.3842], ["La", 0.1875, 0.5952, 0.9451], ["O", 0.391, 0.3911, 0.3292], ["La", 0.9265, 0.4972, 0.8139], ["La", 0.42, 0.7398, 0.1181], ["O", 0.1927, 0.3941, 0.1216], ["O", 0.8162, 0.6781, 0.8924], ["O", 0.07, 0.3913, 0.4182], ["O", 0.1092, 0.9434, 0.7468], ["O", 0.4469, 0.7866, 0.325], ["O", 0.8845, 0.9316, 0.8829], ["La", 0.2067, 0.3034, 0.3124], ["La", 0.8714, 0.9016, 0.4427], ["O", 0.7963, 0.7175, 0.4167], ["O", 0.3562, 0.2271, 0.0236], ["La", 0.6188, 0.1193, 0.2567], ["La", 0.416, 0.4703, 0.7664], ["La", 0.964, 0.5943, 0.475], ["La", 0.7054, 0.9478, 0.9837], ["O", 0.0051, 0.6419, 0.263], ["La", 0.1581, 0.2714, 0.9571], ["O", 0.5145, 0.2976, 0.7288], ["O", 0.8516, 0.6123, 0.6522], ["O", 0.791, 0.137, 0.6318], ["La", 0.2705, 0.0624, 0.682], ["O", 0.281, 0.628, 0.2161], ["O", 0.4703, 0.0756, 0.5889], ["Y", 0.3448, 0.0614, 0.1442], ["O", 0.5653, 0.7785, 0.9722], ["O", 0.6459, 0.2662, 0.4178], ["O", 0.779, 0.0874, 0.1272], ["O", 0.9529, 0.2663, 0.9234], ["La", 0.8854, 0.2667, 0.4604], ["O", 0.244, 0.2025, 0.5068], ["La", 0.9805, 0.45, 0.1999], ["O", 0.7923, 0.5085, 0.1265], ["O", 0.1903, 0.6281, 0.5136], ["Y", 0.4493, 0.9291, 0.4536], ["O", 0.5905, 0.9774, 0.8062], ["O", 0.0945, 0.7633, 0.0405], ["Y", 0.1457, 0.7601, 0.2251], ["O", 0.3411, 0.0024, 0.867]]}, "run_times": ["r²SCAN and HSE06 on the channel's crystal in our DFT code (8 atoms): 8 s on 16 vCPUs (Intel Xeon).", "melt, quench and vibrations of the glass with PET-MAD, 6 runs (90 atoms): 1,531 to 1,682 s each on 4 vCPUs (AMD EPYC).", "r²SCAN relaxation of the glass in our DFT code, 6 runs (90 atoms): 115 to 492 s each on 16 vCPUs (AMD EPYC).", "levels of the glass in our DFT code, once with HSE06 and twice with dielectric-dependent PBE0, 6 runs (90 atoms): 257 to 524 s each on 16 vCPUs (AMD EPYC, Intel Xeon).", "melt and quench of the insulator on the channel with PET-MAD, 10 runs (265 atoms): 1,105 to 1,538 s each on 16 vCPUs (AMD EPYC).", "r²SCAN relaxation of the stack in our DFT code, 10 runs (361 atoms): 191 to 703 s each on 16 vCPUs (AMD EPYC, Intel Xeon)."]}